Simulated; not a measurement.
{"formula": "W2MoS6", "space_group": "P3m1", "property": "band gap under pressure", "method": {"name": "r²SCAN+rVV10, from cells of slightly less and more volume with the shape and atoms relaxed, at 0 K", "program": "dft", "known_error": "In our tests of r²SCAN on nine mostly stiff crystals without moments, the gap's dE/d ln V was on average 1.0 eV from the measured one and its dE/dP 7 meV per GPa, though a soft crystal's error per GPa can be many times that."}, "notes": ["Its molecules, chains or layers are only weakly bound to one another, so the modulus, and any slope per GPa, is rough.", "The slopes leave out spin–orbit coupling, which can change them."], "caution": "Some of these results are doubtful; see the notes after them.", "values": {"gap_slope_with_pressure_meV_per_GPa": null, "gap_slope_with_log_volume_eV": null, "least_direct_gap_slope_with_log_volume_eV": -0.98, "hydrostatic_bulk_modulus_GPa": 36.4}, "structure": {"cell": {"a": 3.17, "c": 19.295}, "sites": [["W", "1a", 0, 0, 0], ["W", "1b", "1/3", "2/3", 0.3237], ["Mo", "1a", 0, 0, 0.6467], ["S", "1a", 0, 0, 0.2427], ["S", "1a", 0, 0, 0.4047], ["S", "1b", "1/3", "2/3", 0.081], ["S", "1b", "1/3", "2/3", 0.566], ["S", "1b", "1/3", "2/3", 0.7274], ["S", "1b", "1/3", "2/3", 0.919]], "relaxed_in": "r²SCAN+rVV10", "starting_structure": "a calculated one from the Alexandria database"}, "ground_state": {"method": "r²SCAN+rVV10", "program": "dft", "energy_above_hull_meV_per_atom": 8, "band_gap_eV": 1.01, "band_gap_with_spin_orbit_eV": 0.99, "magnetic_order": "none"}, "notes_on_the_results": {"notes": ["With 2% less and more volume (steps of 0.02 in ln V), and the shape and atoms relaxed, the pressure changes by +0.84 and −0.61 GPa, which is a bulk modulus of 36.4 GPa. Each 1% of volume changes a by 0.10% and c by 0.80%.", "The r²SCAN+rVV10 gap changes by −24 meV when squeezed and by +14 meV when stretched. Those make no single slope. The squeezed side alone gives a dE/d ln V of 1.22 eV and the stretched side 0.72, and neither counts as a result.", "The least direct gap changes by +19 meV when squeezed and by −20 meV when stretched, so its dE/d ln V is −0.98 eV and its dE/dP is 27.0 meV per GPa.", "A small strain leads to a lower energy, so the structure may be unstable, and these results are for it with its symmetry kept.", "A slope of under 1 eV in the volume is within the method's error, so even its sign is unsure.", "The remaining notes are on the crystal's structure and ground state.", "At its size, the gap in r²SCAN+rVV10 is typically 20 to 40% too narrow, by our tests, and can be under half the real one."]}, "run_times": {"this_property": ["r²SCAN+rVV10 relaxation in a fixed cell, 7 runs (9 atoms, 288 k-points): from 8 s (3 steps) to 17 s (5 steps) on 16 vCPUs (AMD EPYC), summing to 77 s.", "r²SCAN+rVV10 single point with band energies, 3 runs (9 atoms, bands at 28 k-points): from 9 s to 12 s (both of those: 98 k-points) on 4 vCPUs (AMD EPYC), summing to 33 s.", "Together these used 23 vCPU-minutes."]}}